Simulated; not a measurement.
{"step": "MoCl4* + Al* → MoCl3* + AlCl*", "face": "Mo(110)", "about": "Part of a network of reactions for the thermal atomic layer deposition of Mo on itself. The slab was cut from the crystal at rev-vdW-DF2's lattice (a = 3.149 Å), and is 6.7 Å thick, with its lowest 50% of atoms held. In rev-vdW-DF2's tests of this slab with Cl, CO and an adatom, a finer k-mesh than the energies' moved an energy of adsorption by up to 0.03 eV (1.5%), a wider cell (where the site was the same) by 0.02 eV (0.8%), and more held layers by 0.02 eV (0.9%), where the percentages are of those energies' mean size. ", "method": "Plane-wave PAW DFT in our DFT code. rev-vdW-DF2 made the structures and vibrations, from starts that learned potentials proposed, and r²SCAN+rVV10, optB88-vdW and RPBE are single points on those structures. optB88-vdW is close kin to rev-vdW-DF2, so their agreement shows little, and RPBE has no dispersion, so it binds large fragments too weakly. A star marks what is adsorbed. Each fragment is alone in its cell on a clean face, where a film that grows is crowded and rough. Energies are electronic, with no zero-point energy unless they say so. The slab is Mo64, with its lowest 32 atoms held, in a cell of 1.12 nm² by 25 Å, with a dipole correction. Its k-mesh is 2×2 shifted for structures and 3×3 for energies, which are extrapolated from a Gaussian smearing of 0.2 eV. Each energy had a search for lower electronic states. rev-vdW-DF2's also tested for a magnet, and the other methods have spin only where it found one. Wavenumbers are with the slab held still, so by the reduced mass the stretch of a bond to one of its atoms is too low, by up to about half where that atom is much the lighter. Reactants and products are each at their lowest found, and apart, from runs that aren't among those timed here. For a metal complex that any cycle doses, a whole silane, H2, O2, O3 and N2O, that is only among the forms in which it lands from the gas. Atoms count as bonded within 1.22 times the sum of their covalent radii plus 0.1 Å, and hollows of different stacking aren't told apart.", "search": "The learned potential PET-MAD began 18 scans and 40 guesses with the bonds half made, and refined the lowest, which it also tried at 24 other places. Another learned potential climbed from 32 copies of the lowest tops. DFT tried 2 of the lowest paths, and a lower one may exist. Moves between sites and conformers are taken to be faster than the step. One calculator jumped between all these structures, which is the likely cause of any warning on its trajectory's energy.", "known_errors": ["Against 15 barriers of small molecules on Ru, Rh, Ir and NiAl, derived from measurements (three are those of functionals that match molecular beams, one of them RPBE), the mean absolute error was 0.41 eV (46% of the mean size) in rev-vdW-DF2, 0.50 (55%) in r²SCAN+rVV10, 0.35 (39%) in optB88-vdW and 0.16 (18%) in RPBE. On average rev-vdW-DF2 put the 7 from the gas 0.56 eV (77%) too low, the 5 splittings on the surface 0.29 eV (31%) too low and the 3 recombinations 0.28 eV (22%) too high. In rev-vdW-DF2, 29 differences between them of over 0.2 eV (0.87 on average) were 58% off, and 86% had the right sign. So rev-vdW-DF2 missed our pass mark (0.2 eV and 25%, with differences under 50% off and 85% right in sign). RPBE met it. Trends between faces are barely tested. No measured case had a halogen, a precursor or a large ligand, or was on Mo or a silicide.", "In all 26 whole reactions that were checked against tabulated enthalpies (of metal halides, carbonyls and RuO₄), all four methods put the way from the gaseous precursor to the film too far uphill, by a mean 1.6 to 1.9 eV a molecule (47% to 57% of the mean size). Their spread doesn't show this error, and how it's shared among the steps is unknown.", "A random 162 steps were searched again on PET-MAD alone, about three times as hard and from another seed. In rev-vdW-DF2 its top was over 0.1 eV lower (about 14% of a typical barrier) in 24, and that much higher in 11. Only 10 of the lower ones were converged saddles that lead to the products, and those were at most 0.5 eV lower.", "As a test of the program alone, VASP made r²SCAN+rVV10 single points on the same structures for 1099 steps of smaller fragments without spin. Its barriers differed from our DFT code's by a mean 0.004 eV (0.6% of their mean size), and by at most 0.03."], "outcome": "The top is a saddle that was converged on DFT's forces, with a negative curvature along its mode. DFT relaxations from its two sides gave the structures before and after it. Those could stop at 0.05 eV/Å, so either may be a shelf and no true minimum. It's the highest point of a path of several stages, not all of which DFT followed.", "top_above_the_reactants_eV": {"rev-vdW-DF2": 0.56, "r²SCAN+rVV10": 0.68, "optB88-vdW": 0.55, "RPBE": 0.61, "range": "0.13 eV, 22% of their mean size (0.13 eV without RPBE)"}, "reaction_energy_eV": {"rev-vdW-DF2": 0.58, "r²SCAN+rVV10": 0.6, "optB88-vdW": 0.54, "RPBE": -0.05, "range": "0.65 eV, 147% of their mean size (0.06 eV without RPBE)", "signs": "differ, but only by RPBE's"}, "rates": {"about": "By transition-state theory, at kT/h over the highest in free energy of the top and the two sides, with no tunnelling, diffusion or count of equivalent paths. Where two fragments meet, a constant is per site, and is to be multiplied by both coverages. The adsorbate's atoms vibrate harmonically on a rigid slab, with imaginary modes and those under 50 cm⁻¹ raised to that, which understates the entropy of what is loosely bound.", "°C": [200, 300, 400], "forward": {"rev-vdW-DF2_zero_point_change_to_the_top_eV": -0.02, "rev-vdW-DF2_prefactor_over_the_top_at_300_°C_per_s": "8.2e+12", "log10_rate_constant_per_s": {"rev-vdW-DF2": [7.2, 8.2, 8.9], "r²SCAN+rVV10": [5.9, 7.1, 8.0], "optB88-vdW": [7.2, 8.3, 9.0], "RPBE": [6.6, 7.8, 8.5], "range": [1.3, 1.2, 1.0], "range_without_RPBE": [1.3, 1.2, 1.0]}}, "backward": {"rev-vdW-DF2_zero_point_change_to_the_top_eV": -0.02, "rev-vdW-DF2_prefactor_over_the_top_at_300_°C_per_s": "1.3e+12", "log10_rate_constant_per_s": {"rev-vdW-DF2": [12.6, 12.5, 12.5], "r²SCAN+rVV10": [11.5, 11.6, 11.7], "optB88-vdW": [12.2, 12.2, 12.2], "RPBE": [5.3, 6.5, 7.4], "range": [7.3, 6.0, 5.1], "range_without_RPBE": [1.1, 0.9, 0.8]}}}, "in_rev-vdW-DF2": {"apart": {"MoCl4*": "Mo to 4 Mo; Cl to 1 Mo (×2); Cl to 3 Mo (×2)", "Al*": "Al to 4 Mo", "AlCl*": "Al to 4 Mo", "MoCl3*": "Mo to 3 Mo; Cl to 2 Mo (×2)"}, "along_the_path": {"before": {"eV_against_the_top_on_the_structures_mesh": -0.5, "parting_Mo1–Cl5_Å": 2.42, "forming_Cl5–Al6_Å": 4.09, "bonded": "Mo to 4 Mo; Cl to 1 Mo (×2); Cl to 3 Mo (×2); Al to 4 Mo"}, "top": {"eV_against_the_top_on_the_structures_mesh": 0.0, "parting_Mo1–Cl5_Å": 2.44, "forming_Cl5–Al6_Å": 2.87, "bonded": "Mo to 4 Mo; Cl to 1 Mo (×2); Cl to 3 Mo (×2); Al to 3 Mo"}, "after": {"eV_against_the_top_on_the_structures_mesh": -0.3, "parting_Mo1–Cl5_Å": 2.53, "forming_Cl5–Al6_Å": 2.39, "bonded": "Mo to 4 Mo; Cl to 1 Mo; Cl to 2 Mo; Cl to 3 Mo; Al to 4 Mo"}}, "at_the_top": {"bonds_to_the_slab_Å": {"Mo1–Mo(s)": [2.45, 2.48, 3.2, 3.34], "Cl2–Mo(s)": [2.5], "Cl3–Mo(s)": [2.52, 2.76, 2.84], "Cl4–Mo(s)": [2.53, 2.73, 2.8], "Cl5–Mo(s)": [2.63], "Al6–Mo(s)": [2.57, 2.62, 3.13]}, "own_bonds_Å": {"Mo1–Cl2": 2.42, "Mo1–Cl3": 2.61, "Mo1–Cl4": 2.6, "Mo1–Cl5": 2.44}, "bader_charge_e": -1.08, "bader_charges_e": {"Mo1": 0.79, "Cl2": -0.58, "Cl3": -0.6, "Cl4": -0.6, "Cl5": -0.66, "Al6": 0.56}, "work_function_eV": {"clean": 4.84, "with_it": 4.52}, "d_band_centre_of_the_bonded_atoms_when_clean_eV": -0.21, "largest_move_of_a_slab_atom_Å": 0.15, "wavenumbers_cm-1": "81i 49 61 69 89 108 125 127 145 155 173 187 199 233 243 245 252 295", "structure_Å": "Mo1 0.00 0.00 2.06; Cl2 1.97 1.31 2.61; Cl3 -1.60 2.06 2.14; Cl4 1.55 -2.09 2.12; Cl5 -1.95 -1.30 2.74; Al6 -4.42 -2.62 2.14; Mo(s) 0.38 -1.34 0.01; Mo(s) -0.54 1.24 0.01; Mo(s) 2.22 1.25 0.12; Mo(s) -2.37 -1.35 0.14; Mo(s) -1.48 3.86 0.05; Mo(s) -3.32 1.30 0.02; Mo(s) 1.34 -3.95 0.05; Mo(s) 3.17 -1.40 0.04; Mo(s) -5.10 -1.27 0.01; Mo(s) -4.17 -3.98 -0.02"}}, "run_times": ["a search for a fragment's poses with the learned potential PET-MAD (69 atoms): 373 s on 16 vCPUs (AMD EPYC).", "a search for a step's saddles with the learned potential PET-MAD (70 atoms): 1,058 s on 16 vCPUs (Intel Xeon).", "rev-vdW-DF2 search for a saddle and its ends in our DFT code, with the learned potential PET-MAD choosing the steps, 2 runs (70 atoms): 548 to 855 s each on 16 vCPUs (AMD EPYC).", "rev-vdW-DF2 relaxation of a slab in our DFT code (64 atoms): 29 s on 16 vCPUs (AMD EPYC).", "rev-vdW-DF2 single point on a slab in our DFT code, with a search for lower electronic states, 3 runs (64 to 70 atoms): 20 to 338 s each on 16 vCPUs (AMD EPYC).", "r²SCAN+rVV10 single point on a slab in our DFT code, with a search for lower electronic states, 2 runs (64 to 70 atoms): 128 to 166 s each on 16 vCPUs (AMD EPYC).", "optB88-vdW single point on a slab in our DFT code, with a search for lower electronic states, 2 runs (64 to 70 atoms): 41 to 145 s each on 16 vCPUs (AMD EPYC, Intel Xeon).", "RPBE single point on a slab in our DFT code, with a search for lower electronic states, 2 runs (64 to 70 atoms): 43 to 45 s each on 16 vCPUs (AMD EPYC, Intel Xeon).", "searches for saddles and their ends with a learned potential, and not DFT (70 atoms): 18 s on one shared H100.", "rev-vdW-DF2 force constants of an adsorbate by finite differences in our DFT code (70 atoms): 503 s on 16 vCPUs (AMD EPYC)."]}